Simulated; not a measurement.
{"formula": "MnFe2Te3", "space_group": "P2_1/m", "property": "orbital make-up of the electronic states", "method": {"name": "r²SCAN+rVV10, with Löwdin's projections of the states", "program": "our DFT code", "known_error": "In our tests on 61 crystals, our DFT code and VASP agreed within 0.05 eV on a centre and 1 point on a share nine times in ten, but another choice of orbitals often changes a share by 10 to 60% of itself, and typically moves a centre by 0.1 eV, or by 0.3 for an early metal's d and 0.7 for a metal's p."}, "notes": ["Our DFT code projects the states on free atoms' orbitals, made orthogonal by Löwdin's method, and our own script averages over energy, so counts and shares are approximate.", "A shell's centre is the mean energy of the middle 80% of its filled states, over all its element's atoms, and its marks are the means around their 10% and 90% points. Its count includes its share of the bonds, so a formally empty shell has one too.", "Energies are from the Fermi level, and states are counted down to −12 eV, or −17 for Te 5s and Te 5p. A shell may have gaps between its marks, so its centre is a mean and needn't be a level. Weight in a distant band can pull a mark far out, and the centre too.", "Densities of states are of both spins, and are converged to about 5%, except beside narrow peaks and in dips. Those at the Fermi level are averaged over about 0.1 eV, so beside a steep edge they take in its tail.", "The rest of the states lies in shells that aren't named, such as most elements' outer s, or in no orbital, as between the atoms. Most metals' empty p shells aren't projected on, so their neighbours' counts and shares take in part of that weight.", "These states are calculated without spin–orbit coupling, which would split Te 5p.", "The remaining notes are on the crystal's structure and ground state.", "r²SCAN+rVV10 can give a metal moments that are too large, or that the real one lacks, and can choose the wrong order."], "caution": "The crystal's structure or ground state is in some doubt; see the notes after the results.", "values": {"filled_shells": {"Mn 3d": {"electrons_per_atom": 5.5, "centre_eV": -3.42, "lower_mark_eV": -4.7, "upper_mark_eV": -1.5}, "Fe 3d": {"electrons_per_atom": 6.6, "centre_eV": -3.25, "lower_mark_eV": -4.9, "upper_mark_eV": -1.0}, "Te 5s": {"electrons_per_atom": 1.9, "centre_eV": -11.66, "lower_mark_eV": -12.4, "upper_mark_eV": -7.6}, "Te 5p": {"electrons_per_atom": 4.6, "centre_eV": -3.22, "lower_mark_eV": -5.4, "upper_mark_eV": -1.1}}, "states_at_the_fermi_level_per_eV_per_atom": 0.45, "mean_states_per_eV_per_atom_in_ranges_from_the_fermi_level": {"−1.5 to 0 eV": 0.63, "−0.3 to 0 eV": 0.19, "0 to 0.3 eV": 0.57, "0 to 1.5 eV": 0.73}, "shares_at_the_fermi_level_percent": {"Fe 3d": 52, "Te 5p": 30, "Mn 3d": 7, "Te 5s": 1, "the rest": 10}, "states_at_the_fermi_level_per_eV_per_atom_of_its_element": {"Mn 3d": 0.18, "Fe 3d": 0.71, "Te 5s": 0.005, "Te 5p": 0.28}}, "structure": {"cell": {"a": 7.637, "b": 3.819, "c": 10.511, "beta": 104.49}, "sites": [["Mn", "2e", 0.2338, 0.25, 0.2036], ["Fe", "2e", 0.0381, 0.25, 0.9332], ["Fe", "2e", 0.5812, 0.25, 0.5768], ["Te", "2e", 0.5874, 0.25, 0.3274], ["Te", "2e", 0.7167, 0.25, 0.9895], ["Te", "2e", 0.9342, 0.25, 0.6765]], "relaxed_in": "r²SCAN+rVV10", "starting_structure": "a calculated one from the Alexandria database"}, "ground_state": {"method": "r²SCAN+rVV10", "program": "our DFT code", "energy_above_hull_meV_per_atom": 29, "magnetic_order": "antiferromagnetic", "kind_of_order_is_decided_in_this_method": false}, "notes_on_the_results": {"notes": ["Within 1.5 eV of the Fermi level the density of states, per eV and atom and averaged over about 0.1 eV, is highest (1.59) at the upper end of that range. Within 1.5 eV of the Fermi level it is lowest (0.14) at −0.15 eV.", "The remaining notes are on the crystal's structure and ground state.", "The magnetic order is undecided, since the lowest states are too close to rank with confidence."]}, "run_times": {"this_property": ["Our DFT code, r²SCAN+rVV10 single point with density of states (24 atoms, 108 k-points, 510-point k-mesh for the density of states, spin-polarised): 16 min on 16 vCPUs (Intel Xeon)."]}}